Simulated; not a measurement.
{"formula": "K3PuO4(OH)2·2H2O", "space_group": "P2_1/c", "property": "phonon spectrum", "method": {"name": "harmonic phonons by finite displacements in r²SCAN", "program": "The DFT code for the forces and phonopy 4.13 for the interpolation, with our own scripts for the force constants and sums", "known_error": "In our tests of r²SCAN on magnetic insulators, mostly with a U, the highest optical frequency at Γ, without any longitudinal shift, was typically 1% from the measured one and at worst 35% (17 crystals), and the entropy, which lacks the spins' part, up to 22% too low (4)."}, "notes": ["The force constants are from frozen waves at 8 distinct wavevectors, on a superlattice that is at least 15 Å across.", "The LO–TO splitting is from Born charges and ε∞ found by perturbation theory with PBEsol+U, on the crystal as relaxed in PBEsol+U, with a U of 4 eV on Pu, so the longitudinal modes and the highest frequency are less sure than the rest.", "The optical frequencies at Γ are without the shift of the longitudinal modes.", "The sums over the modes are given whether or not the crystal survives to each temperature, and leave out anharmonicity, thermal expansion and the spins' part.", "An instability between the calculated wavevectors could be missed, as could a weak one to a uniform strain.", "The Debye temperature is that of a Debye spectrum with the same mean frequency, and can lie far from the usual one, which rests on the sound waves.", "The dispersion's lines are in the reciprocal axes of the conventional cell, and run from Γ up to the wave that doubles the primitive cell. A point with * is interpolated, which is least sure for the lowest branches, and can make a real mode imaginary. At ζ = 0 the longitudinal modes have their shift for that direction. Only the lowest and the highest modes are listed, and … stands for the rest.", "Wavevectors q are in the reciprocal axes of the conventional cell.", "The vibrations are calculated without spin–orbit coupling, which can shift them with such heavy atoms.", "We haven't tested the vibrations of any compound of Np, Pu, Am or Cm against measurement.", "The remaining notes are on the crystal's structure and ground state.", "A partly filled 5f shell has several states in r²SCAN, and a calculation can end in one that is up to 0.1 eV per atom above the lowest, with another gap and another ranking of the magnetic orders.", "r²SCAN puts the filled 5f levels of plutonium too high and the empty ones too low, so the real gap may be much wider than r²SCAN's, as it was by 1.5 to 2 eV in our tests of three dioxides.", "With spin–orbit coupling a gap in r²SCAN is usually too narrow, so it needn't be nearer the real one than the gap without.", "r²SCAN can choose the wrong magnetic order, or give one to a crystal that really has none."], "caution": "The crystal's structure or ground state is in some doubt; see the notes after the results.", "values": {"has_imaginary_modes": false, "highest_frequency_cm-1": 3581, "optical_frequencies_at_gamma_cm-1": [46, 52, 67, 81, 86, 89, 97, 97, 108, 108, 108, 110, 120, 122, 126, 127, 132, 134, 138, 139, 142, 142, 143, 147, 150, 152, 154, 156, 158, 167, 168, 171, 181, 184, 187, 191, 195, 222, 225, 253, 258, 270, 276, 277, 279, 281, 298, 301, 307, 316, 317, 343, 350, 353, 358, 362, 362, 364, 369, 376, 380, 517, 539, 667, 670, 691, 707, 708, 710, 731, 733, 733, 738, 788, 802, 803, 805, 841, 853, 874, 882, 894, 899, 902, 908, 1035, 1038, 1045, 1053, 1656, 1658, 1741, 1743, 2976, 2980, 3000, 3006, 3317, 3322, 3327, 3329, 3553, 3554, 3555, 3573], "highest_longitudinal_frequency_at_gamma_cm-1": 3581, "frequencies_at_zone_boundary_cm-1": {"q = (0, 1/2, 0)": [33, 33, 39, 39, 63, 63, 81, 81, 98, 98, 103, 103, 106, 106, 108, 108, 123, 123, 129, 129, 131, 131, 139, 139, 144, 144, 147, 147, 152, 152, 161, 161, 174, 174, 182, 182, 190, 190, 195, 195, 225, 225, 256, 256, 270, 270, 281, 281, 288, 288, 305, 305, 320, 320, 350, 350, 356, 356, 357, 357, 368, 368, 379, 379, 526, 526, 668, 668, 696, 696, 713, 713, 735, 735, 752, 752, 795, 795, 808, 808, 846, 846, 877, 877, 899, 899, 911, 911, 1036, 1036, 1055, 1055, 1657, 1657, 1742, 1742, 2978, 2978, 3006, 3006, 3319, 3319, 3331, 3331, 3554, 3554, 3572, 3572], "q = (1/2, 0, 0)": [34, 36, 56, 59, 59, 67, 70, 82, 87, 96, 96, 101, 104, 107, 110, 115, 120, 120, 128, 131, 137, 138, 138, 139, 144, 146, 148, 149, 153, 157, 159, 161, 165, 166, 167, 178, 198, 198, 199, 200, 219, 222, 238, 239, 278, 279, 279, 281, 290, 296, 307, 309, 314, 321, 344, 348, 356, 357, 362, 369, 378, 378, 379, 386, 520, 537, 671, 684, 698, 702, 707, 723, 728, 732, 741, 741, 794, 796, 800, 803, 848, 863, 875, 884, 895, 899, 902, 910, 1035, 1038, 1049, 1051, 1658, 1660, 1740, 1742, 2976, 2982, 3013, 3023, 3317, 3322, 3329, 3370, 3553, 3554, 3554, 3573], "q = (1/2, 0, 1/2)": [43, 43, 46, 46, 67, 67, 79, 79, 81, 81, 98, 98, 102, 102, 121, 121, 123, 123, 134, 134, 138, 138, 144, 144, 145, 145, 148, 148, 153, 153, 156, 156, 171, 171, 176, 176, 181, 181, 201, 201, 227, 227, 258, 258, 268, 268, 281, 281, 290, 290, 302, 302, 320, 320, 348, 348, 356, 356, 359, 359, 369, 369, 384, 384, 526, 526, 680, 680, 699, 699, 724, 724, 733, 733, 745, 745, 795, 795, 802, 802, 848, 848, 878, 878, 899, 899, 905, 905, 1035, 1035, 1050, 1050, 1660, 1660, 1741, 1741, 2978, 2978, 3009, 3009, 3319, 3319, 3338, 3338, 3553, 3553, 3566, 3566], "q = (0, 0, 1/2)": [43, 43, 47, 47, 69, 69, 79, 79, 84, 84, 97, 97, 107, 107, 120, 120, 122, 122, 132, 132, 134, 134, 144, 144, 145, 145, 147, 147, 152, 152, 156, 156, 164, 164, 172, 172, 197, 197, 203, 203, 221, 221, 238, 238, 274, 274, 280, 280, 291, 291, 304, 304, 322, 322, 348, 348, 355, 355, 363, 363, 376, 376, 400, 400, 525, 525, 673, 673, 697, 697, 713, 713, 734, 734, 736, 736, 801, 801, 807, 807, 852, 852, 881, 881, 893, 893, 905, 905, 1036, 1036, 1050, 1050, 1657, 1657, 1742, 1742, 2975, 2975, 3037, 3037, 3317, 3317, 3334, 3334, 3554, 3554, 3566, 3566], "q = (1/2, 1/2, 1/2)": [47, 47, 61, 61, 63, 63, 76, 76, 79, 79, 96, 96, 108, 108, 116, 116, 124, 124, 128, 128, 134, 134, 142, 142, 142, 142, 149, 149, 157, 157, 162, 162, 167, 167, 175, 175, 186, 186, 205, 205, 227, 227, 256, 256, 270, 270, 279, 279, 290, 290, 305, 305, 318, 318, 347, 347, 356, 356, 363, 363, 367, 367, 382, 382, 527, 527, 678, 678, 697, 697, 707, 707, 735, 735, 757, 757, 795, 795, 803, 803, 847, 847, 879, 879, 899, 899, 907, 907, 1036, 1036, 1050, 1050, 1659, 1659, 1741, 1741, 2978, 2978, 3008, 3008, 3320, 3320, 3333, 3333, 3555, 3555, 3566, 3566], "q = (1/2, 1/2, 0)": [48, 48, 53, 53, 64, 64, 78, 78, 92, 92, 97, 97, 100, 100, 118, 118, 123, 123, 126, 126, 132, 132, 135, 135, 142, 142, 147, 147, 155, 155, 166, 166, 167, 167, 172, 172, 197, 197, 204, 204, 221, 221, 239, 239, 276, 276, 286, 286, 288, 288, 308, 308, 319, 319, 348, 348, 353, 353, 364, 364, 376, 376, 384, 384, 529, 529, 679, 679, 695, 695, 709, 709, 737, 737, 748, 748, 793, 793, 804, 804, 850, 850, 879, 879, 897, 897, 909, 909, 1036, 1036, 1052, 1052, 1659, 1659, 1741, 1741, 2979, 2979, 3015, 3015, 3320, 3320, 3340, 3340, 3553, 3553, 3568, 3568], "q = (0, 1/2, 1/2)": [49, 49, 57, 57, 72, 72, 78, 78, 89, 89, 92, 92, 101, 101, 116, 116, 117, 117, 124, 124, 135, 135, 142, 142, 143, 143, 154, 154, 154, 154, 156, 156, 167, 167, 176, 176, 200, 200, 204, 204, 221, 221, 238, 238, 277, 277, 279, 279, 288, 288, 307, 307, 320, 320, 348, 348, 355, 355, 364, 364, 384, 384, 385, 385, 523, 523, 669, 669, 696, 696, 711, 711, 739, 739, 742, 742, 799, 799, 806, 806, 850, 850, 884, 884, 892, 892, 906, 906, 1036, 1036, 1053, 1053, 1657, 1657, 1742, 1742, 2975, 2975, 3032, 3032, 3317, 3317, 3334, 3334, 3554, 3554, 3566, 3566]}, "dispersion_cm-1": {"(ζ, 0, 0)": {"ζ = 0": [0, 0, 0, 46, 52, 67, 81, 86, 92, 97, 100, 108, 108, 110, 111, 120, 122, "…", 3379, 3553, 3555, 3555, 3573], "ζ = 1/4*": [24, 24, 44, 48, 56, 65, 76, 87, 90, 95, 96, 105, 107, 109, 114, "…", 3375, 3553, 3554, 3555, 3573], "ζ = 1/2": [34, 36, 56, 59, 59, 67, 70, 82, 87, 96, 96, 101, 104, 107, 110, 115, "…", 3370, 3553, 3554, 3554, 3573]}, "(0, ζ, 0)": {"ζ = 0": [0, 0, 0, 47, 52, 67, 84, 86, 89, 97, 98, 108, 108, 108, 111, 120, 122, "…", 3332, 3553, 3555, 3573, 3581], "ζ = 1/4*": [17, 20, 37, 45, 49, 68, 79, 86, 94, 97, 98, 106, 106, 108, 111, "…", 3332, 3553, 3554, 3572, 3578], "ζ = 1/2": [33, 33, 39, 39, 63, 63, 81, 81, 98, 98, 103, 103, 106, 106, 107, 107, 123, 123, 129, 129, 131, 131, 139, 139, 145, 145, 147, 147, 152, 152, "…", 3006, 3006, 3319, 3319, 3331, 3331, 3554, 3554, 3572, 3572]}, "(0, 0, ζ)": {"ζ = 0": [0, 0, 0, 46, 52, 67, 81, 86, 90, 97, 97, 108, 108, 110, 116, 120, 122, "…", 3333, 3553, 3555, 3563, 3573], "ζ = 1/4*": [23, 26, 47, 51, 62, 63, 77, 86, 86, 89, 93, 103, 108, 109, 115, "…", 3335, 3553, 3554, 3563, 3571], "ζ = 1/2": [43, 43, 47, 47, 69, 69, 79, 79, 83, 83, 97, 97, 107, 107, 120, 120, 122, 122, 132, 132, 134, 134, 144, 144, 145, 145, 147, 147, 152, 152, "…", 3037, 3037, 3317, 3317, 3334, 3334, 3554, 3554, 3566, 3566]}}, "density_of_states": {"bin_width_cm-1": 200, "percent_of_modes": [35, 24, 2, 11, 9, 4, 0, 0, 4, 0, 0, 0, 0, 0, 2, 2, 4, 4]}, "mean_frequency_cm-1": 755, "mean_frequency_by_element_cm-1": {"K": 126, "Pu": 159, "O": 370, "H": 1681}, "debye_temperature_of_the_mean_frequency_K": 1448, "widest_gap_cm-1": 1231, "branch_groups": [{"branches": 40, "range_cm-1": [0, 210], "kinetic_energy_percent": {"K": 44, "O": 42, "Pu": 12}}, {"branches": 2, "range_cm-1": [219, 227], "kinetic_energy_percent": {"O": 90}}, {"branches": 2, "range_cm-1": [238, 259], "kinetic_energy_percent": {"O": 90}}, {"branches": 10, "range_cm-1": [267, 323], "kinetic_energy_percent": {"O": 92}}, {"branches": 10, "range_cm-1": [343, 417], "kinetic_energy_percent": {"O": 93}}, {"branches": 2, "range_cm-1": [517, 539], "kinetic_energy_percent": {"O": 97}}, {"branches": 10, "range_cm-1": [667, 764], "kinetic_energy_percent": {"O": 53, "H": 42}}, {"branches": 4, "range_cm-1": [788, 827], "kinetic_energy_percent": {"H": 91}}, {"branches": 2, "range_cm-1": [841, 863], "kinetic_energy_percent": {"H": 93}}, {"branches": 2, "range_cm-1": [874, 884], "kinetic_energy_percent": {"H": 95}}, {"branches": 4, "range_cm-1": [892, 912], "kinetic_energy_percent": {"H": 96}}, {"branches": 2, "range_cm-1": [1035, 1038], "kinetic_energy_percent": {"H": 96}}, {"branches": 2, "range_cm-1": [1045, 1060], "kinetic_energy_percent": {"H": 96}}, {"branches": 2, "range_cm-1": [1656, 1660], "kinetic_energy_percent": {"H": 94}}, {"branches": 2, "range_cm-1": [1740, 1743], "kinetic_energy_percent": {"H": 95}}, {"branches": 2, "range_cm-1": [2974, 2982], "kinetic_energy_percent": {"H": 93}}, {"branches": 2, "range_cm-1": [3000, 3060], "kinetic_energy_percent": {"H": 94}}, {"branches": 4, "range_cm-1": [3316, 3380], "kinetic_energy_percent": {"H": 94}}, {"branches": 4, "range_cm-1": [3553, 3581], "kinetic_energy_percent": {"H": 94}}], "zero_point_energy_meV_per_atom": 140.4, "vibrational_free_energy_meV_per_atom": {"50 K": 140, "100 K": 138, "200 K": 127, "298 K": 111, "600 K": 29, "1000 K": -126}, "vibrational_entropy_J_per_K_mol_atoms": {"50 K": 2.0, "100 K": 6.2, "200 K": 13.6, "298 K": 19.4, "600 K": 31.8, "1000 K": 42.3}, "isochoric_heat_capacity_J_per_K_mol_atoms": {"50 K": 3.9, "100 K": 8.4, "200 K": 13.0, "298 K": 15.7, "600 K": 19.5, "1000 K": 21.6}, "isochoric_specific_heat_at_298_K_J_per_g_K": 0.57, "mean_on_site_force_constant_N_per_m": {"K": 43, "Pu": 909, "O": 301, "H": 245}, "rms_displacement_along_one_axis_at_298_K_Å": {"K": 0.139, "Pu": 0.096, "O": 0.135, "H": 0.171}, "rms_displacement_along_one_axis_at_0_K_Å": {"K": 0.063, "Pu": 0.032, "O": 0.07, "H": 0.132}, "rms_displacement_by_axis_at_298_K_Å": {"K": {"a": 0.144, "b": 0.139, "c": 0.129}, "Pu": {"a": 0.103, "b": 0.094, "c": 0.095}, "O": {"a": 0.133, "b": 0.142, "c": 0.129}, "H": {"a": 0.17, "b": 0.173, "c": 0.176}}}, "structure": {"cell": {"a": 7.774, "b": 8.332, "c": 7.693, "beta": 119.37}, "sites": [["K", "2a", 0, 0, 0], ["K", "4e", 0.4123, 0.1954, 0.4589], ["Pu", "2c", 0, 0, 0.5], ["O", "4e", 0.133, 0.1946, 0.5782], ["O", "4e", 0.1706, 0.5651, 0.9039], ["O", "4e", 0.2241, 0.604, 0.32], ["O", "4e", 0.4458, 0.5028, 0.6883], ["H", "4e", 0.1902, 0.7147, 0.3313], ["H", "4e", 0.3628, 0.5404, 0.5477], ["H", "4e", 0.4304, 0.5374, 0.3016]], "relaxed_in": "r²SCAN", "starting_structure": "a calculated one from the Materials Project"}, "ground_state": {"method": "r²SCAN", "program": "dft", "energy_above_hull_meV_per_atom": 0, "magnetic_order": "ferromagnetic", "kind_of_order_is_decided_in_this_method": false}, "notes_on_the_results": {"notes": ["The zone's boundary is listed only where a wave doubles the cell. The softest mode there has 52% of its kinetic energy on Pu, 26% on O and 21% on K, and moves the atoms mostly along c.", "The forces are those of its calculated ferromagnetic order at 0 K.", "The remaining notes are on the crystal's structure and ground state.", "The ground state's moments on plutonium are the spins alone, without the orbital moments that spin–orbit coupling brings. The real moments on plutonium, and their order, may be quite different, or they may vanish.", "The magnetic order is undecided, since the lowest states are too close to rank with confidence."]}, "run_times": {"this_property": ["r²SCAN single point, 254 runs (spin-polarised): from 51 s (36 atoms, 4×4×4 k-mesh) to 7.6 min (72 atoms, 32 k-points) on 16 vCPUs (AMD EPYC), summing to 20 h.", "PBEsol+U single point, 2 runs (36 atoms, 3×3×3 k-mesh, spin-polarised): 42 to 46 s each on 4 vCPUs (AMD EPYC).", "PBEsol+U single point (36 atoms, 90 k-points, spin-polarised): 47 s on 16 vCPUs (AMD EPYC).", "PBEsol+U search for the lowest filling of the orbitals (36 atoms, 8 k-points, spin-polarised, light settings): 23 s on 4 vCPUs (AMD EPYC).", "PBEsol+U relaxation (36 atoms, 3×3×3 k-mesh, spin-polarised, 9 steps): 1.9 min on 16 vCPUs (AMD EPYC).", "PBEsol+U single point with band energies, 2 runs (36 atoms, 90 k-points, spin-polarised): 39 s (bands at 24 k-points) and 41 s (bands at 47 k-points) on 16 vCPUs (AMD EPYC).", "PBEsol+U DFPT permittivity and Born charges with their ground state (36 atoms, 32 k-points, 32-point k-mesh for the field's response in a reduced basis, spin-polarised): 5.7 min on 16 vCPUs (AMD EPYC).", "phonopy, phonon spectrum and thermal properties from given force constants (36 atoms): 13 s on 4 vCPUs (AMD EPYC).", "phonopy, phonon density of states from given force constants (36 atoms): 6 s on 4 vCPUs (AMD EPYC).", "phonopy, phonon dispersion from given force constants (36 atoms): 3 s on 4 vCPUs (AMD EPYC).", "Together these used 326 vCPU-hours."]}}